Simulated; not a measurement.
{"formula": "KNa2LiFe2Ti2Si8O24", "space_group": "Cc", "property": "magnetic ordering temperature, exchange couplings and magnons", "method": {"name": "r²SCAN+U (U = 2.5 eV on Fe and 1.4 eV on Ti) fit to collinear orders' energies, with a classical Monte Carlo", "program": "The DFT code and UppASD 6.0.2", "known_error": "On oxides and fluorides with a U it was mostly too low, and came within a quarter of the measured ordering temperature for 7 of 9 in our first test but only 1 of 11 in a second, where it gave 0.1 to 2 times the measured one, and it was far too high for a ferromagnetic iodide."}, "notes": ["These values belong to the calculated collinear order, which may well not be the real one, and another order would have others.", "The couplings are from the energies of collinear orders, with the relaxed crystal held. 13 runs were made, in cells of up to 160 atoms. The k-meshes have 6 to 12 points.", "The Curie–Weiss temperature is much rougher than an ordering temperature, and can have the wrong sign where couplings compete.", "A coupling's neighbours are the number of such pairs that an atom of its first site has, on average.", "With the same couplings, quantum spins S would have mean-field and Curie–Weiss temperatures (S + 1)/S times as large as these classical ones.", "With a U the couplings and magnons may still be too strong. Classical spins order too low, which can hide that in the temperature.", "An element's sites are numbered as they come in the structure.", "The remaining notes are on the crystal's structure and ground state.", "In our tests on oxides, the gap in r²SCAN with a U missed measured ones by 0.5 eV on average, and was about as often too wide as too narrow.", "r²SCAN+U can choose the wrong magnetic order, or give one to a crystal that really has none."], "caution": "Some of these results are doubtful; see the notes after them.", "structure": {"cell": {"a": 16.48, "b": 12.517, "c": 9.996, "beta": 115.67}, "sites": [["K", "4a", 0.0001, 0.0801, -0.0001], ["Na", "4a", 0.2348, 0.2001, 0.4423], ["Na", "4a", 0.2599, 0.2983, 0.0469], ["Li", "4a", 0.496, 0.0651, 0.9909], ["Fe", "4a", 0.0885, 0.4407, 0.8651], ["Fe", "4a", 0.338, 0.1823, 0.8486], ["Ti", "4a", 0.1568, 0.3254, 0.6479], ["Ti", "4a", 0.4114, 0.052, 0.6358], ["Si", "4a", 0.0221, 0.2297, 0.3353], ["Si", "4a", 0.1052, 0.3502, 0.1708], ["Si", "4a", 0.143, 0.0955, 0.808], ["Si", "4a", 0.2294, 0.0264, 0.1402], ["Si", "4a", 0.2706, 0.4757, 0.3599], ["Si", "4a", 0.3534, 0.407, 0.6893], ["Si", "4a", 0.3936, 0.148, 0.3333], ["Si", "4a", 0.475, 0.2732, 0.1656], ["O", "4a", 0.0351, 0.1166, 0.7238], ["O", "4a", 0.0425, 0.4493, 0.178], ["O", "4a", 0.0438, 0.3243, 0.6773], ["O", "4a", 0.073, 0.2405, 0.2249], ["O", "4a", 0.104, 0.2135, 0.4993], ["O", "4a", 0.1106, 0.3301, 0.0182], ["O", "4a", 0.1284, 0.432, 0.5267], ["O", "4a", 0.1592, 0.0515, 0.9711], ["O", "4a", 0.1667, 0.0053, 0.2265], ["O", "4a", 0.2027, 0.1976, 0.816], ["O", "4a", 0.2097, 0.3682, 0.3001], ["O", "4a", 0.2097, 0.4204, 0.841], ["O", "4a", 0.2855, 0.3095, 0.6715], ["O", "4a", 0.2867, 0.1354, 0.2105], ["O", "4a", 0.2941, 0.0738, 0.6531], ["O", "4a", 0.3328, 0.4901, 0.2707], ["O", "4a", 0.3422, 0.4503, 0.5289], ["O", "4a", 0.3762, 0.051, 0.0084], ["O", "4a", 0.3911, 0.1666, 0.4915], ["O", "4a", 0.3929, 0.2902, 0.0074], ["O", "4a", 0.4308, 0.255, 0.2851], ["O", "4a", 0.4487, 0.0442, 0.3213], ["O", "4a", 0.4575, 0.1694, 0.816], ["O", "4a", 0.46, 0.3788, 0.7794]], "relaxed_in": "r²SCAN+U (U = 2.5 eV on Fe and 1.4 eV on Ti)", "starting_structure": "a measured one from the Crystallography Open Database"}, "values": {"curie_temperature_K": 0.67, "mean_field_temperature_K": 1.2, "curie_weiss_temperature_K": 1.1, "model_keeps_the_order": true, "magnon_bandwidth_meV": 0.28, "spin_wave_stiffness_meV_Å2": 0.61, "exchange_stiffness_pJ_per_m": 0.0, "mean_spins_with_what_they_induce_μB": {"Fe1": 4.0, "Fe2": 4.0}, "chief_couplings": [{"pair": "Fe1–Fe2", "distance_Å": 5.06, "neighbours": 1, "J_meV": 0.05}, {"pair": "Fe1–Fe2", "distance_Å": 5.25, "neighbours": 1, "J_meV": 0.02}, {"pair": "Fe1–Fe2", "distance_Å": 5.29, "neighbours": 1, "J_meV": 0.07}, {"pair": "Fe1–Fe2", "distance_Å": 6.73, "neighbours": 1, "J_meV": 0.05}, {"pair": "Fe1–Fe1", "distance_Å": 5.21, "neighbours": 2, "J_meV": 0.09}]}, "ground_state": {"method": "r²SCAN+U", "program": "dft", "energy_above_hull_meV_per_atom": 0, "magnetic_order": "ferromagnetic", "kind_of_order_is_decided_in_this_method": false}, "notes_on_the_results": {"notes": ["They are fitted to E = −Σ J e·e over pairs of unit vectors, so a positive J favours parallel spins. There are 7 couplings, out to 7.7 Å, which take in those of longer bonds. Of the couplings, 2 are too small to tell from none, and taken as none. The fit has no separate term for one bond within that reach, at 7.75 Å, so its coupling is either missing or taken in by others. The fit misses the energies by 0.00 meV per spin, where those energies span 0.22 meV per spin.", "All of one atom's couplings add up to: Fe1 +0.37, Fe2 +0.19 meV.", "In the model this order is stable against every small turn, so no spiral, canting or other order lies lower.", "The magnons are from linear spin-wave theory without anisotropy. Their stiffness is the geometric mean of three principal values that run from 0.43 to 0.85 meV Å².", "The remaining notes are on the crystal's structure and ground state.", "The magnetic order is undecided, since the lowest states are too close to rank with confidence."]}, "run_times": {"this_property": ["r²SCAN+U single point, 13 runs (spin-polarised): from 33 s (80 atoms, 12 k-points) to 5.6 min (160 atoms, 9 k-points) on 16 vCPUs, summing to 27 min.", "UppASD, classical Heisenberg Monte Carlo temperature scan with the model's ground state and spin waves (4 spins and 10 couplings per cell, supercells of some thousands of spins): 17 s on 16 vCPUs (AMD EPYC).", "Together these used 7.1 vCPU-hours."]}}